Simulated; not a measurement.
{"material": "amorphous SiO₂/largely crystalline HfO₂ with an oxide layer of 50% Yb and 50% Zr, at 3.6×10¹⁴ cations/cm²", "family": "thinner and thicker dipole layers between amorphous silica and largely crystalline hafnia", "design": {"dopant": "Zr", "codopant": "Yb", "share": 50, "cations": 4}, "added_cations_1e14_per_cm2": {"Yb": 1.81, "Zr": 1.81}, "method": "Learned potentials made this structure. NEP89 quenched the two films, and PET-MAD relaxed them, and then, with every mass set to 25 u, melted the middle of the stack at 5000 K, held it at 3200 K for 4.5 ps, cooled it to 1400 K in 9 ps and then to 100 K, and relaxed it. r²SCAN in VASP at 420 eV (PAW, Γ point, dipole correction) then relaxed it for up to 12 steps, towards 0.12 eV/Å. Atoms tagged 0 stayed where the potentials put them, and those tagged 2 moved as one body. A threshold shift is the vacuum step of a blank, which is the same stack with a layer of HfO₂, less this stack's. The learned potential is poor for open 4f shells, so it melted Lu in place of Yb, and only the DFT relaxation tells the two apart. There Yb is trivalent, with its 4f electrons held in the core, so their levels are left out of the gap. Our DFT code has no PAW file of Eu, Gd or Yb with 4f in the core, so VASP calculated these cells. The undoped ones are our DFT code's. The blank's layer has as many cations as this one. What HSE06 adds to the blank is taken from a blank with eight. No cell was tested for whether bonds still join the silica to the hafnia.", "check_against_measurements": "At this dose the method failed its check. With La, Al and Y, mean shifts from the blank were 0.165 V off, where predicting no shift gives 0.166, though the three came out in the measured order. From the stack with no layer, which wasn't the check's zero, they were 0.05 V off. The measured values were interpolated or scaled from other doses, and the other elements and quantities are unchecked at this one. No measured shift was compared for Yb. No measured shift was compared for Zr.", "limits": "There is no silicon channel, gate metal or fixed charge, and the layer was put at the interface by hand. The potentials have no explicit long-range electrostatics. PET-MAD's energies favour large dipoles more than r²SCAN's do, so it probably exaggerates differences between layers. The slab's free faces can set its gap. The melt's height is fixed by an assumed volume for each oxide, which the added thickness mostly repeats.", "note": "This is one small glass. Its step scatters from glass to glass by 0.6 to 1.2 V, depending on the layer, so only the mean of many is a prediction. A state's shares are of its weight inside VASP's PAW spheres, and another division would give other shares.", "zero_of_the_shifts": "The blank only adds HfO₂ to HfO₂, which should shift nothing, yet its vacuum step lies 0.21 ± 0.05 V from that of the stack with no layer, for an unknown cause. So the zero of these shifts is unsure by about that much, and those from the blank were mostly more negative than the measured ones. This layer's mean shift is negative from the blank and positive from the stack with no layer, so the calculation doesn't show which way it moves a threshold.", "threshold_shift_of_all_cells_V": {"mean": -0.121, "standard_error": 0.069, "cells": 128, "mean_from_the_stack_with_no_layer": 0.092}, "r2SCAN": {"vacuum_step_hafnia_less_silica_eV": -1.778, "slab_gap_eV": 4.0, "highest_filled_state_shares": {"O": 0.98, "Si": 0.01, "Hf": 0.0, "Yb": 0.0, "Zr": 0.0}, "lowest_empty_state_shares": {"O": 0.14, "Si": 0.0, "Hf": 0.85, "Yb": 0.0, "Zr": 0.01}, "threshold_shift_V": -0.302, "largest_force_left_eV_per_angstrom": 0.385, "dopants": {"Yb": {"effective_coordination_number": 5.98, "oxygen_bond_angstrom": 2.283, "share_of_its_oxygens_on_Si": 0.42, "share_of_its_oxygens_on_Hf": 0.58}, "Zr": {"effective_coordination_number": 5.43, "oxygen_bond_angstrom": 2.081, "share_of_its_oxygens_on_Si": 0.18, "share_of_its_oxygens_on_Hf": 0.73}}, "Si_O_Si_bridges": 43, "oxygens_on_one_Si": 10, "O_O_bonds": 0}, "structure_from_the_learned_potentials": {"cell_angstrom": [10.5, 10.5, 28.0], "elements": "O O O O O Si O Si O O O O Si O Si O Si O Si O O O O Si O Si Si Si O Si O O O Si O Si Si O Si Si O O Si O O Si O Si O O O O O O O Si Si O O O O Si O O O O O O Si O O Si O Hf O O O O Hf Hf O O Hf O O Hf O O Hf O Hf O O O O O Hf O Hf O O O O O O O Hf O O O Hf Hf Hf O O Hf O Hf Hf O O O Hf Hf Hf O O O O O O Hf Hf Hf O O Hf O O O O O O Hf Yb O O O Zr O O Zr O Yb O", "tags": "00010111010101100110000000010110111000000010110111001100010111111011110112222121121122112121222212112222122121122112121222111122211211121111121211111111111", "positions_angstrom": [[1.98, 3.914, 8.08], [7.871, 2.614, 8.197], [5.545, 5.747, 6.701], [5.371, 8.286, 10.644], [4.013, 0.08, 6.121], [10.487, 2.834, 13.804], [3.754, 5.516, 10.333], [0.642, 5.168, 11.87], [9.98, 6.447, 5.32], [7.927, 10.411, 12.231], [4.756, 4.007, 8.469], [7.719, 2.092, 10.606], [0.583, 4.335, 8.809], [7.151, 9.921, 9.76], [4.155, 8.859, 11.559], [0.914, 9.46, 9.059], [7.845, 2.907, 6.582], [10.494, 3.846, 12.546], [2.111, 10.44, 9.657], [8.814, 4.104, 6.061], [8.344, 1.584, 5.747], [6.611, 7.559, 8.378], [1.002, 4.284, 5.666], [5.262, 9.753, 6.737], [1.362, 9.98, 6.545], [8.335, 0.04, 6.269], [10.143, 5.045, 6.16], [1.572, 0.748, 12.339], [5.351, 8.254, 6.114], [6.363, 5.368, 12.285], [0.173, 1.353, 13.04], [2.798, 0.661, 8.373], [9.1, 8.228, 13.73], [7.993, 0.438, 10.724], [3.264, 2.496, 16.797], [9.176, 7.733, 5.958], [5.084, 4.227, 6.9], [10.095, 8.07, 7.255], [2.203, 3.553, 6.491], [0.196, 9.522, 7.61], [6.27, 3.27, 6.332], [4.989, 9.603, 8.324], [4.307, 2.435, 12.551], [9.394, 0.018, 7.524], [9.395, 0.679, 9.899], [4.774, 4.264, 10.081], [2.123, 1.965, 6.186], [3.483, 6.087, 11.831], [1.599, 9.795, 13.03], [6.195, 4.722, 10.779], [6.756, 10.362, 6.608], [8.835, 9.25, 5.34], [3.132, 7.653, 11.886], [5.686, 1.62, 12.752], [10.26, 2.956, 8.982], [2.582, 0.539, 6.774], [6.294, 7.138, 6.831], [3.302, 9.823, 10.575], [7.734, 7.048, 6.15], [4.873, 5.95, 12.67], [10.186, 6.39, 12.257], [8.918, 6.734, 13.243], [7.533, 6.491, 12.352], [2.177, 5.314, 12.412], [1.455, 0.964, 10.75], [10.331, 5.324, 7.762], [4.221, 3.019, 11.025], [0.737, 5.017, 10.256], [8.888, 2.179, 9.395], [4.098, 3.511, 13.728], [3.7, 4.014, 6.083], [6.063, 8.825, 9.287], [3.017, 1.378, 12.876], [1.72, 7.358, 21.153], [5.218, 0.676, 22.68], [10.47, 0.989, 20.854], [5.217, 3.483, 22.618], [10.447, 2.399, 17.04], [8.721, 2.108, 21.148], [5.238, 0.962, 17.285], [1.681, 10.049, 18.733], [1.718, 0.676, 22.675], [3.483, 3.704, 18.498], [3.731, 5.035, 16.867], [5.221, 8.736, 22.626], [5.221, 7.36, 21.157], [8.622, 2.317, 18.962], [5.114, 10.088, 18.76], [3.471, 10.024, 22.252], [1.788, 7.531, 19.019], [10.472, 10.026, 22.25], [6.489, 7.88, 16.902], [3.469, 0.99, 20.86], [8.72, 5.923, 22.678], [5.215, 5.922, 22.68], [6.974, 8.768, 20.675], [8.664, 1.283, 16.745], [10.47, 6.242, 20.858], [6.509, 0.13, 13.685], [5.19, 7.58, 19.071], [1.718, 5.922, 22.673], [3.469, 6.243, 20.858], [1.716, 3.483, 22.613], [6.969, 6.244, 20.865], [5.298, 4.884, 18.835], [3.463, 3.512, 20.663], [10.467, 4.772, 22.242], [7.157, 0.167, 17.557], [10.469, 8.763, 20.672], [7.088, 2.645, 16.685], [10.362, 3.659, 18.595], [3.466, 4.772, 22.244], [5.218, 2.108, 21.151], [8.795, 4.815, 18.337], [6.705, 4.288, 13.451], [6.971, 10.026, 22.256], [5.155, 2.355, 18.814], [1.718, 2.108, 21.144], [6.876, 8.883, 18.51], [1.723, 8.734, 22.622], [8.718, 3.484, 22.617], [10.465, 3.514, 20.659], [1.846, 6.457, 17.027], [5.266, 6.377, 17.393], [0.021, 8.722, 18.481], [9.959, 10.396, 17.491], [6.968, 3.517, 20.665], [6.97, 0.993, 20.866], [8.721, 8.735, 22.63], [6.672, 5.114, 16.631], [1.539, 4.81, 18.215], [6.968, 4.773, 22.249], [7.062, 3.82, 18.45], [3.422, 8.968, 18.545], [5.258, 0.481, 15.244], [8.724, 0.677, 22.677], [7.695, 4.273, 15.11], [1.788, 2.364, 19.018], [3.54, 7.632, 16.969], [8.685, 8.01, 18.988], [1.308, 2.946, 14.69], [3.478, 8.766, 20.67], [0.356, 7.71, 16.823], [8.721, 7.362, 21.158], [3.231, 10.223, 14.668], [9.145, 2.848, 14.715], [8.217, 0.34, 14.958], [8.846, 5.712, 14.512], [2.883, 3.99, 15.216], [4.758, 9.486, 12.967], [1.819, 5.637, 15.243], [1.516, 0.98, 17.317], [3.44, 10.412, 16.937], [10.115, 9.911, 14.22], [1.279, 0.128, 15.486]]}, "structure_after_r2SCAN": {"cell_angstrom": [10.5, 10.5, 28.0], "elements": "O O O O O Si O Si O O O O Si O Si O Si O Si O O O O Si O Si Si Si O Si O O O Si O Si Si O Si Si O O Si O O Si O Si O O O O O O O Si Si O O O O Si O O O O O O Si O O Si O Hf O O O O Hf Hf O O Hf O O Hf O O Hf O Hf O O O O O Hf O Hf O O O O O O O Hf O O O Hf Hf Hf O O Hf O Hf Hf O O O Hf Hf Hf O O O O O O Hf Hf Hf O O Hf O O O O O O Hf Yb O O O Zr O O Zr O Yb O", "tags": "00010111010101100110000000010110111000000010110111001100010111111011110112222121121122112121222212112222122121122112121222111122211211121111121211111111111", "positions_angstrom": [[1.98, 3.914, 8.08], [7.871, 2.614, 8.197], [5.545, 5.747, 6.701], [5.313, 8.264, 10.612], [4.013, 0.08, 6.121], [10.226, 2.905, 13.591], [3.598, 5.45, 10.287], [0.491, 5.242, 11.784], [9.98, 6.447, 5.32], [7.734, 10.413, 12.132], [4.756, 4.007, 8.469], [7.704, 2.123, 10.586], [0.583, 4.335, 8.809], [7.14, 9.919, 9.686], [4.072, 8.828, 11.501], [0.914, 9.46, 9.059], [7.845, 2.907, 6.582], [10.224, 3.927, 12.336], [2.076, 10.467, 9.657], [8.814, 4.104, 6.061], [8.344, 1.584, 5.747], [6.611, 7.559, 8.378], [1.002, 4.284, 5.666], [5.262, 9.753, 6.737], [1.362, 9.98, 6.545], [8.335, 0.04, 6.269], [10.143, 5.045, 6.16], [1.399, 0.71, 12.349], [5.351, 8.254, 6.114], [6.23, 5.439, 12.189], [0.006, 1.397, 12.979], [2.798, 0.661, 8.373], [8.875, 8.409, 13.46], [7.927, 0.457, 10.663], [2.916, 3.125, 16.388], [9.176, 7.733, 5.958], [5.084, 4.227, 6.9], [10.095, 8.07, 7.255], [2.203, 3.553, 6.491], [0.196, 9.522, 7.61], [6.27, 3.27, 6.332], [4.989, 9.603, 8.324], [4.134, 2.386, 12.465], [9.394, 0.018, 7.524], [9.364, 0.675, 9.89], [4.644, 4.212, 10.054], [2.123, 1.965, 6.186], [3.344, 6.084, 11.744], [1.394, 9.751, 13.026], [6.04, 4.718, 10.742], [6.756, 10.362, 6.608], [8.835, 9.25, 5.34], [2.992, 7.643, 11.757], [5.526, 1.59, 12.634], [10.26, 2.956, 8.982], [2.582, 0.539, 6.774], [6.294, 7.138, 6.831], [3.266, 9.846, 10.561], [7.734, 7.048, 6.15], [4.725, 6.0, 12.61], [10.072, 6.517, 12.058], [8.781, 6.905, 12.997], [7.384, 6.58, 12.159], [2.042, 5.304, 12.418], [1.371, 0.949, 10.749], [10.331, 5.324, 7.762], [4.063, 2.945, 10.921], [0.753, 5.083, 10.207], [8.886, 2.184, 9.392], [3.924, 3.551, 13.554], [3.7, 4.014, 6.083], [6.048, 8.815, 9.278], [2.866, 1.344, 12.84], [1.386, 7.894, 20.644], [4.884, 1.211, 22.172], [10.136, 1.525, 20.346], [4.883, 4.018, 22.11], [10.149, 2.804, 16.676], [8.387, 2.644, 20.639], [5.118, 1.412, 16.928], [1.369, 10.568, 18.277], [1.384, 1.212, 22.167], [3.102, 4.291, 18.028], [3.315, 5.674, 16.373], [4.888, 9.272, 22.118], [4.887, 7.895, 20.649], [8.297, 2.862, 18.545], [4.902, 10.518, 18.364], [3.137, 10.56, 21.744], [1.469, 8.045, 18.472], [10.138, 10.562, 21.742], [6.176, 8.331, 16.367], [3.136, 1.526, 20.352], [8.386, 6.459, 22.169], [4.881, 6.458, 22.172], [6.64, 9.303, 20.167], [8.4, 1.682, 16.303], [10.136, 6.778, 20.35], [6.368, 0.103, 13.553], [4.821, 8.044, 18.534], [1.384, 6.458, 22.165], [3.136, 6.778, 20.349], [1.382, 4.019, 22.105], [6.635, 6.779, 20.357], [4.92, 5.409, 18.343], [3.129, 4.048, 20.155], [10.133, 5.308, 21.734], [6.99, 0.583, 17.283], [10.136, 9.299, 20.164], [6.707, 2.96, 16.325], [10.03, 4.145, 18.081], [3.132, 5.308, 21.736], [4.885, 2.644, 20.643], [8.434, 5.095, 17.365], [6.611, 4.412, 13.373], [6.637, 10.561, 21.748], [4.863, 2.889, 18.378], [1.385, 2.643, 20.636], [6.581, 9.281, 18.026], [1.389, 9.27, 22.113], [8.385, 4.02, 22.108], [10.131, 4.049, 20.151], [1.522, 6.975, 16.48], [4.927, 6.855, 16.849], [-0.245, 9.237, 18.006], [9.729, 10.797, 16.902], [6.634, 4.052, 20.157], [6.636, 1.529, 20.358], [8.388, 9.271, 22.121], [6.201, 5.486, 16.178], [1.166, 5.372, 17.731], [6.634, 5.309, 21.741], [6.638, 4.256, 17.987], [3.132, 9.531, 18.087], [5.12, 0.544, 15.083], [8.391, 1.212, 22.169], [7.594, 4.609, 15.001], [1.471, 2.947, 18.57], [3.163, 8.34, 16.299], [8.413, 8.453, 18.489], [1.035, 3.226, 14.47], [3.145, 9.302, 20.162], [0.085, 8.356, 16.203], [8.387, 7.898, 20.65], [3.142, 10.117, 14.624], [8.865, 2.977, 14.499], [8.044, 0.442, 14.76], [8.779, 5.936, 14.307], [2.548, 4.434, 14.717], [4.642, 9.412, 12.928], [1.351, 6.062, 14.806], [1.33, 1.554, 16.84], [3.245, 11.066, 16.712], [10.015, 9.804, 14.469], [1.26, 0.459, 15.228]]}, "run_times": ["melt and quench of 2 cells with the learned potential PET-MAD, 64 runs (155 atoms): 2,494 to 3,785 s each on 4 vCPUs (AMD EPYC, Intel Xeon).", "r²SCAN relaxation in VASP, 128 runs (155 atoms): 905 to 5,719 s each on 16 vCPUs (AMD EPYC, Intel Xeon).", "HSE06 single point in VASP, 4 runs (155 atoms): 1,157 to 1,692 s each on 16 vCPUs (AMD EPYC, Intel Xeon)."]}